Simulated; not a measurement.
{"formula": "Cs2PaSe3", "space_group": "C2/m", "property": "relaxed structure and formation energy", "method": {"name": "r²SCAN+rVV10", "program": "dft", "known_error": "On compounds of Pa to Cm in our tests, with or without rVV10, it missed over 50 measured formation enthalpies by 0.07 to 0.08 eV per atom and 147 volumes by 2.2% on average. Its competing phases and elements may have used any of our builds. Put on one zero, their energies agreed within 0.13 meV per atom in nine of ten, but about one magnetic run in fifty ended in another state."}, "notes": ["A learned potential took the relaxation's first steps, and DFT finished it. No distortion of lower symmetry was looked for, except any that an order of spins or orbitals brings, so the crystal may be unstable against one.", "The values with spin–orbit coupling rest on a further run, with no atom moved and the spins started along c. All the others leave it out. With Pa to Cm we haven't tested the coupling's effect on the formation energy against measurement, and it can differ much between functionals and between programs.", "The hull is built from a list of measured and predicted phases of these elements, in the same method. Most of those were relaxed by a learned potential and then loosely by DFT, which in a few left the potential's cell as it was.", "In our tests the cohesive energies of Th to Cm missed by up to 1 eV per atom.", "A label such as Cs1 counts that element's sites, in the structure's order.", "The formation energy is relative to bcc Cs, tetragonal Pa and trigonal Se.", "Few compounds of Pa have been made, so a missing competing phase is likelier than usual.", "A partly filled 5f shell has several states in r²SCAN, and a calculation can end in one that is up to 0.1 eV per atom above the lowest, with another gap and another ranking of the magnetic orders.", "The moments on protactinium are the spins alone, without the orbital moment, which opposes the spin and is usually as large or larger. The real moments on protactinium, and their order, may be quite different, or they may vanish.", "Protactinium has no stable isotope, so this crystal is radioactive.", "With spin–orbit coupling a gap in r²SCAN+rVV10 is usually too narrow, so it needn't be nearer the real one than the gap without.", "r²SCAN+rVV10 can choose the wrong magnetic order, or give one to a crystal that really has none."], "structure": {"cell": {"a": 7.839, "b": 13.499, "c": 8.709, "beta": 107.58}, "sites": [["Cs", "2a", 0, 0, 0], ["Cs", "2d", 0, 0.5, 0.5], ["Cs", "4g", 0, 0.3527, 0], ["Pa", "4h", 0, 0.1682, 0.5], ["Se", "4i", 0.1763, 0, 0.6899], ["Se", "8j", 0.2363, 0.1955, 0.3015]], "relaxed_in": "r²SCAN+rVV10", "before_relaxation": {"source": "a guess, made by putting other elements into another crystal's structure, and relaxing or resizing it with learned potentials", "space_group": "C2/m", "cell": {"a": 7.914, "b": 13.652, "c": 8.812, "beta": 107.81}, "sites": [["Cs", "2a", 0, 0, 0], ["Cs", "2d", 0, 0.5, 0.5], ["Cs", "4g", 0, 0.3533, 0], ["Pa", "4h", 0, 0.1683, 0.5], ["Se", "4i", 0.1741, 0, 0.6873], ["Se", "8j", 0.2337, 0.1972, 0.3043]]}}, "values": {"formation_energy_eV_per_atom": -1.624, "energy_above_hull_meV_per_atom": 0, "cohesive_energy_eV_per_atom": 4.38, "band_gap_eV": 0.91, "gap_is_direct": true, "least_direct_gap_eV": 0.91, "density_g_per_cm3": 5.55, "volume_Å3_per_atom": 36.61, "magnetic_order": "antiferromagnetic", "kind_of_order_is_decided_in_this_method": true, "net_moment_μB_per_formula_unit": 0.0, "formation_energy_with_spin_orbit_eV_per_atom": -1.622, "band_gap_with_spin_orbit_eV": 0.7, "dimensions_of_bonding": 3, "is_polar": false, "nearest_neighbours_Å": {"Pa–Se": 2.9, "Cs–Se": 3.38}, "neighbours": {"Cs1": "6 Se (2 at 3.38 and 4 at 3.79 Å)", "Cs2": "6 Se (2 at 3.42 and 4 at 3.47 Å) [CsSe₆ octahedron, angles 80 to 100°]", "Cs3": "6 Se (2 at 3.45, 2 at 3.68 and 2 at 3.86 Å)", "Pa": "6 Se (2 at 2.90 and 4 at 2.91 Å) [PaSe₆ octahedron, angles 77 to 102°]", "Se1": "2 Pa at 2.90 Å (103° apart) and 4 Cs (1 at 3.38, 1 at 3.42 and 2 at 3.68 Å)", "Se2": "2 Pa at 2.91 Å (101° apart) and 4 Cs at 3.45 to 3.86 Å"}, "shortest_distances_of_other_pairs_Å": {"Cs–Cs": 3.98}, "lowest_mixture_of_other_formulas": [{"formula": "Cs2Pa2Se5", "space_group": "Cmce", "share_of_atoms": 0.75, "formation_energy_eV_per_atom": -1.666, "structure_is_from": "Alexandria"}, {"formula": "Cs2Se", "space_group": "Pnma", "share_of_atoms": 0.25, "formation_energy_eV_per_atom": -1.319, "structure_is_from": "the Materials Project"}], "energy_above_that_mixture_meV_per_atom": -44}, "notes_on_the_results": {"notes": ["Through its 6 Se, Pa shares edges with 3 Pa. That count leaves out Cs.", "Another structure of this formula, one from Alexandria in space group Fddd, lies 9 meV per atom above the crystal.", "The relaxed crystal is itself among the listed phases, one built by analogy with a form of Cs₂ThSe₃.", "The band gap is direct, at the zone-boundary point k = (0.5, 0.5, −0.5). The valence bands are as high at Γ, to within 0.01 eV. r²SCAN puts the filled 5f levels of protactinium too high and the empty ones too low, so the real gap may be much wider than r²SCAN's. Here k is in the reciprocal axes of the conventional cell."]}, "run_times": {"relaxation_and_ground_state": ["The learned potential PET-MAD, first guess at the structure, which DFT may not use (12 atoms): 10 s on 4 vCPUs (AMD EPYC).", "r²SCAN+rVV10 single point (12 atoms, 3×3×3 k-mesh, spin-polarised): 43 s on 4 vCPUs (Intel Xeon).", "r²SCAN+rVV10 single point, 11 runs: from 11 s (12 atoms, 84 k-points, light settings) to 87 s (24 atoms, 48 k-points, spin-polarised, light settings) on 16 vCPUs, summing to 6.5 min.", "r²SCAN+rVV10 relaxation (12 atoms, 48 k-points, spin-polarised, 7 steps): 3.4 min on 16 vCPUs (Intel Xeon).", "r²SCAN+rVV10 single point, 4 runs (24 atoms, spin-polarised, light settings): from 62 s (48 k-points) to 2.0 min (45 k-points) on 16 vCPUs (Intel Xeon), summing to 6.5 min.", "r²SCAN+rVV10 relaxation, 3 runs (12 atoms, spin-polarised): from 34 s (45 k-points, 2 steps) to 1.7 min (192 k-points, 5 steps) on 16 vCPUs (Intel Xeon), summing to 3.2 min.", "r²SCAN+rVV10 single point with band energies, 4 runs (12 atoms, spin-polarised): from 27 s (30 k-points, bands at 10 k-points) to 81 s (100 k-points, bands at 119 k-points) on 16 vCPUs (Intel Xeon), summing to 3.8 min.", "r²SCAN+rVV10+SOC single point with band energies, 2 runs (12 atoms, 30 k-points): 54 s (bands at 10 k-points) and 2.1 min (with a search for the band edges over many further k-points) on 16 vCPUs (Intel Xeon).", "Together these used 7.1 vCPU-hours."]}}